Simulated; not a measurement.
{"formula": "Cu2MgO4", "space_group": "I4_1/a", "property": "point defect", "of": {"defect": "interstitial O"}, "method": {"name": "HSE06 supercell at one k-point, with the atoms held where r²SCAN left them after a search in PBEsol, and corrected for its size", "program": "VASP 6.6.1, with our DFT code for the band gap and the permittivities, and pydefect 0.10.1 for the correction"}, "notes": ["Charges from +2 to −2 were calculated, in a supercell of 84 atoms whose images lie 9.7 Å apart. There, at one mean-value k-point, away from Γ, VASP relaxed 18 defect structures with PBEsol, and then, with r²SCAN, the best at each charge that the defect held. A relaxation stops, often at its first step in the second functional, once it is predicted to gain under 4 meV more in the first or 8 meV in the second, and that gain is counted. One that runs out of steps may have up to 50 meV left. The size correction (after Kumagai and Oba) uses a static permittivity of 11 to 24 by axis.", "Each charge's spin was chosen at a k-point that splits degenerate levels, and in PBEsol unless another came close there, so a higher one may be the true one. Only its likeliest places were calculated, so a lower one may have been missed. Only the nearest neighbours are listed, so longer bonds may be left out.", "The remaining notes are on the crystal's structure and ground state.", "In our tests on oxides and fluorides of Cu or Ag that is beyond divalent, the gap in r²SCAN was typically 45 to 65% narrower than HSE06's, which may itself be too wide."], "caution": "Some of these results are doubtful; see the notes after them.", "structure": {"origin_choice": 2, "cell": {"a": 5.368, "c": 9.313}, "sites": [["Cu", "8c", 0, 0, 0], ["Mg", "4b", 0, 0.25, 0.625], ["O", "16f", 0.1569, 0.0468, 0.8272]], "relaxed_in": "r²SCAN", "starting_structure": "a calculated one from the Alexandria database"}, "values": {"host_band_gap_eV": 2.12, "stable_charges": [2, 1, 0], "transition_levels": [{"charges": "+2/+1", "above_valence_band_eV": 0.07, "below_conduction_band_eV": 2.05}, {"charges": "+1/0", "above_valence_band_eV": 0.75, "below_conduction_band_eV": 1.37}]}, "ground_state": {"method": "r²SCAN", "program": "our DFT code", "energy_above_hull_meV_per_atom": 12, "magnetic_order": "none"}, "notes_on_the_results": {"notes": ["VASP then ran HSE06 on three of the defect's structures and on the perfect cell, with the atoms held. Those are the states that were stable in r²SCAN or might become so, and the hybrid hasn't tested any other charge. The valence-band top is the perfect cell's highest level, moved by r²SCAN's step from its k-point to the true top, and the gap of 2.1 eV is HSE06's by our DFT code.", "As the Fermi level rises through the gap, the defect's charge goes from +2 to +1, then 0. (+2/+1) lies 0.07 eV above the valence-band top and 2.05 eV below the conduction-band bottom. (+1/0) lies 0.75 eV above the valence-band top and 1.37 eV below the conduction-band bottom. No negative state was found to be stable in the gap.", "Counting from the valence-band top, the study from r²SCAN's energies, in the same gap, has (+2/+1) at 0.68 eV; (+1/0) at 1.01 eV.", "At a charge of 0, it has 1 O at 1.38 Å. At a charge of +1, with one unpaired electron and 46% of the atoms' spin on one O, it has 1 O at 1.40 Å. At a charge of +2, it has 1 O at 1.37 Å.", "At a charge of +1, HSE06 leaves a force of 1.7 eV/Å, net of any in the perfect cell, on an atom, so that state might gain up to some tenths of an eV by relaxing.", "That near the valence-band top, and at so high a charge, (+2/+1) may not lie in the gap at all, given the error of the correction for the cell's size."], "on_the_method": {"known_error": "This sort of defect wasn't checked systematically, but donors' levels deeper than 0.1 eV were 0.3 eV from measured ones on average, and anion vacancies' 0.5 eV."}}, "run_times": {"this_property": ["Our DFT code, r²SCAN single point (14 atoms, 75 k-points): 3 s on 4 vCPUs (AMD EPYC).", "Our DFT code, HSE06 single point with band energies (14 atoms, 5×5×5 k-mesh, bands at 1 k-point): 47 s on 16 vCPUs (Intel Xeon).", "Our DFT code, r²SCAN single point with band energies (14 atoms, 128 k-points, bands at 4 k-points): 4 s on 4 vCPUs (AMD EPYC).", "Our DFT code, r²SCAN DFPT Γ-point phonons, permittivity and Born charges with their ground state (14 atoms, 6×6×6 k-mesh, further k-points of its own for the field's response): 47 s on 16 vCPUs (AMD EPYC).", "pydefect, finite-size charge corrections, 16 runs: 2 to 4 s each on 4 vCPUs, summing to 43 s.", "Its runs, timed or not, include those on the perfect crystal, and the semilocal search for the defect's structures."]}}